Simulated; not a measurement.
{"formula": "La9Co2In3", "space_group": "P-3m1", "property": "Bader charges", "method": {"name": "r²SCAN, with Bader's analysis of the density", "program": "our DFT code", "known_error": "In our tests on over 100 crystals, our DFT code's and VASP's mean charges of an element differed by 0.01 e in the median, and by about 0.3 e at most, in perchlorates, where our DFT code's match a calculation with all the electrons."}, "notes": ["Sites are numbered by element in the order of the structure's list, and are given only where an element's atoms differ by 0.05 e or more.", "A Bader charge is not an oxidation state: in a salt it's usually smaller, and in an alloy it also counts how the atoms share the space.", "Our own script averages the atoms' charges, and gives any maximum of the density on a bond between two like atoms of a non-metal or metalloid to those atoms.", "Electrons between the atoms, as in an electride, count as an atom's unless the density has a maximum there.", "The remaining notes are on the crystal's structure and ground state.", "r²SCAN puts the magnetic metals Cr, Fe and Co too low in energy beside many of their compounds, so one that has been made can seem unstable, most of all where that element is among its competing phases."], "values": {"mean_charges_e": {"La": 0.93, "Co": -1.37, "In": -1.89}, "charges_of_unlike_sites_e": {"La1": 1.01, "La2": 0.89}, "mean_basin_volumes_Å3": {"La": 28.2, "Co": 19.8, "In": 47.9}}, "structure": {"cell": {"a": 7.433, "c": 9.137}, "sites": [["La", "3e", 0.5, 0, 0], ["La", "6i", 0.1653, 0.8347, 0.3326], ["Co", "2d", "1/3", "2/3", 0.1703], ["In", "1a", 0, 0, 0], ["In", "2d", "1/3", "2/3", 0.6594]], "relaxed_in": "r²SCAN", "starting_structure": "a calculated one from the Alexandria database"}, "ground_state": {"method": "r²SCAN", "program": "our DFT code", "energy_above_hull_meV_per_atom": 29, "magnetic_order": "none"}, "run_times": {"this_property": ["Our DFT code, r²SCAN single point with Bader charges (14 atoms, 288 k-points): 25 s on 16 vCPUs (AMD EPYC)."]}}